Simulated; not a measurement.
{"formula": "Ag3BiSb2S6", "space_group": "P-1", "property": "band gap under pressure", "method": {"name": "r²SCAN, from cells of slightly less and more volume with the shape and atoms relaxed, at 0 K", "program": "dft", "known_error": "In our tests of r²SCAN on nine mostly stiff crystals without moments, the gap's dE/d ln V was on average 1.0 eV from the measured one and its dE/dP 7 meV per GPa, though a soft crystal's error per GPa can be many times that."}, "notes": ["The slopes leave out spin–orbit coupling, which can change them.", "The remaining notes are on the crystal's structure and ground state.", "r²SCAN puts Cu's and Ag's filled d levels too high, so such a compound's gap is typically 0.6 to 1.1 eV too narrow, and can close.", "With spin–orbit coupling a gap in r²SCAN is usually too narrow, so it needn't be nearer the real one than the gap without."], "caution": "The crystal's structure or ground state is in some doubt; see the notes after the results.", "structure": {"cell": {"a": 7.84, "b": 8.352, "c": 8.956, "alpha": 100.04, "beta": 104.15, "gamma": 90.11}, "sites": [["Ag", "2i", 0.0068, 0.243, 0.4992], ["Ag", "2i", 0.0989, 0.9199, 0.1414], ["Ag", "2i", 0.2901, 0.582, 0.8476], ["Bi", "2i", 0.4953, 0.7475, 0.4949], ["Sb", "2i", 0.172, 0.4187, 0.1722], ["Sb", "2i", 0.3615, 0.0849, 0.8332], ["S", "2i", 0.0229, 0.8008, 0.7991], ["S", "2i", 0.1446, 0.2966, 0.7965], ["S", "2i", 0.2401, 0.5213, 0.462], ["S", "2i", 0.2703, 0.9798, 0.5409], ["S", "2i", 0.3727, 0.7548, 0.1693], ["S", "2i", 0.4434, 0.2666, 0.1851]], "relaxed_in": "r²SCAN", "starting_structure": "a calculated one from the Open Quantum Materials Database"}, "values": {"gap_slope_with_pressure_meV_per_GPa": -75.7, "gap_slope_with_log_volume_eV": 2.92, "least_direct_gap_slope_with_log_volume_eV": 2.79, "hydrostatic_bulk_modulus_GPa": 38.6}, "ground_state": {"method": "r²SCAN", "program": "dft", "energy_above_hull_meV_per_atom": 7, "band_gap_eV": 1.42, "band_gap_with_spin_orbit_eV": 1.11, "magnetic_order": "none"}, "notes_on_the_results": {"notes": ["With 2% less and more volume (steps of 0.02 in ln V), and the shape and atoms relaxed, the pressure changes by +0.82 and −0.72 GPa, which is a bulk modulus of 38.6 GPa. Each 1% of volume changes a by 0.19%, b by 0.44% and c by 0.41%, and the angles too.", "The r²SCAN gap changes by −61 meV when squeezed and by +56 meV when stretched, so dE/d ln V is 2.92 eV and dE/dP is −75.7 meV per GPa.", "The least direct gap changes by −59 meV when squeezed and by +53 meV when stretched, so its dE/d ln V is 2.79 eV and its dE/dP is −72.4 meV per GPa.", "The remaining notes are on the crystal's structure and ground state.", "The ground state's band edges weren't searched for again with spin–orbit coupling, so its gap with that may be too wide."]}, "run_times": {"this_property": ["r²SCAN relaxation in a fixed cell, 9 runs (24 atoms, 75 k-points): from 57 s (5 steps) to 2.3 min (7 steps) on 16 vCPUs, summing to 14 min.", "r²SCAN single point with band energies, 3 runs (24 atoms, 18 k-points, bands at 59 k-points): 25 to 32 s each on 16 vCPUs (AMD EPYC), summing to 86 s.", "Together these used 4.1 vCPU-hours."]}}